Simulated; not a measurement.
{"formula": "CrTiTaO6", "space_group": "P4_2nm", "property": "refractive index and optical absorption", "method": {"name": "r²SCAN+U by independent particles, moved to HSE06's gap, without excitons, local fields, phonons or spin–orbit coupling", "program": "dft", "known_error": "We have no test on magnets, and in our tests on 54 other crystals with direct gaps over 1.2 eV, it missed the refractive index measured below the gap by 3% on average."}, "notes": ["In a magnet one shift for all transitions is crude, and those within an ion's own shell, which colour many such crystals, are missing.", "The onsets share the error of HSE06's gap. In our tests on 44 magnetic insulators of 3d metals, HSE06 missed the measured gap, mostly an edge of absorption, by 0.7 eV on average, and was usually too wide.", "The remaining notes are on the crystal's structure and ground state.", "In our tests on oxides, the gap in r²SCAN with a U missed measured ones by 0.5 eV on average, and was about as often too wide as too narrow.", "r²SCAN+U can choose the wrong magnetic order, or give one to a crystal that really has none."], "caution": "Some of these results are doubtful; see the notes after them.", "structure": {"cell": {"a": 4.631, "c": 9.005}, "sites": [["Cr", "2a", 0, 0, 0], ["Ti", "2a", 0, 0, 0.3313], ["Ta", "2a", 0, 0, 0.667], ["O", "4c", 0.1951, 0.1951, 0.4992], ["O", "4c", 0.1949, 0.1949, 0.1687], ["O", "4c", 0.1985, 0.1985, 0.8316]], "relaxed_in": "r²SCAN+U (U = 1 eV on Cr and 1.4 eV on Ti)", "starting_structure": "a calculated one from the Materials Project"}, "values": {"refractive_index_at_long_wavelengths": 2.28, "electronic_permittivity": 5.2, "refractive_index_at_589_nm": 2.36, "refractive_index_at_589_nm_by_polarisation": {"across c": 2.31, "along c": 2.46}, "birefringence_at_long_wavelengths": 0.136, "birefringence_at_589_nm": 0.146, "abbe_number": 21, "onset_of_direct_absorption_at_1_per_μm_eV": 3.79, "onset_above_band_gap_eV": 0.22, "onset_of_direct_absorption_at_10_per_μm_eV": 4.04, "direct_absorption_at_589_nm_per_μm": 0, "efficiency_of_an_ideal_solar_cell_0.5_μm_thick_by_direct_absorption_percent": 0.3}, "ground_state": {"method": "r²SCAN+U", "program": "dft", "energy_above_hull_meV_per_atom": 0, "magnetic_order": "antiferromagnetic"}, "notes_on_the_results": {"notes": ["Every transition is moved up by 1.27 eV, which makes the least direct gap 3.64 eV, as in HSE06. The band gap in HSE06 is 3.57 eV, and without phonons nothing is absorbed between the two.", "The transition across r²SCAN+U's least direct gap is forbidden or nearly so: its Kane energy 2|p|²/m is under 0.01 eV. The first transition at that point whose mean Kane energy is 1 eV or more lies 1.52 eV higher.", "Some polarisation reaches 1 per μm at 3.75 eV, and at 3.92 eV all of them do, a spread of 0.16 eV. By axis, it is first reached at 3.90 eV across c and 3.75 eV along c.", "Up to 11 eV, the mean ε₂, smoothed, has peaks of 2.7 at 4.4 eV, 7.5 at 5.6 eV and 6.5 at 7.1 eV.", "The order of its spins splits polarisations that the given structure makes alike, so the spread of the onsets is unsure, and the birefringence may owe something to that order."]}, "run_times": {"this_property": ["HSE06 single point with band energies (36 atoms, 45 k-points, bands at 11 k-points, spin-polarised): 2.2 min on 32 vCPUs (AMD EPYC).", "r²SCAN+U single point with independent-particle optics, 2 runs (36 atoms, 96 k-points, spin-polarised): 88 s (1 k-point for the optics, 108 empty bands) and 45 min (151 empty bands) on 16 vCPUs (AMD EPYC).", "Together these used 14 vCPU-hours."]}}